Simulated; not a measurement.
{"material": "SnSSe (Se–Sn–S from the bottom) on PtSe₂, antiparallel", "series": ["One layer on PtSe₂, antiparallel, on a common lattice: the upper layer changes", "SnSSe (Se–Sn–S from the bottom) on one layer, antiparallel, on a common lattice: the lower layer changes"], "method": "Plane-wave PAW DFT in VASP, with static nuclei and a dipole correction, for a free-standing stack. It's relaxed in r²SCAN+rVV10 at 400 eV and 12×12 k-points, and again in each of rev-vdW-DF2, optB86b-vdW and LDA, on that method's own lattice. The layers are strained to one lattice, at which their tensions cancel, so there is no moiré. HSE06-D3(BJ) gives single points on the r²SCAN+rVV10 structures, at 350 eV and 9×9 k-points. Levels are generalised Kohn–Sham ones, on the mesh and the lines of symmetry, or for HSE06 on its mesh and at the main method's edges and valleys. Spin–orbit coupling is left out unless it's named, and starts with spin were tried in r²SCAN+rVV10. Each layer's type of structure is assumed, and it may never have been made in that form. The whole upper layer is shifted along the cell's long diagonal, and at each shift only its mean place in the plane is held. Each stacking keeps its symmetry, which in the hollows is threefold. Barriers and stresses are read from a Fourier series through those energies and slopes. Real bilayers switch by moving their walls, so the barrier gives no coercive field. Where a gap is closed, or so small that the smearing lets charge cross it, those k-points are too few. So unless a doubt says otherwise, the levels there, and any step and moved electrons, are from single points with 30×30 k-points and a smearing of 0.01 eV. Two hollows whose steps are subtracted share those settings. A stacking's energy is also from those points if both it and the first hollow have one. The structures, modes, binding energies, sliding curves and barriers keep the usual settings. The FFT grids are set by hand, so that compared runs share them, and VASP warns wherever one is under its accurate size.", "definitions": "In the eclipsed stacking the facing anions lie over each other, and the hollow ones are a third and two thirds of the cell's long diagonal from it. A stacking's letters are its planes' sites from the bottom, with capitals for the anions and a space between layers. Two layers are parallel if the sites run the same way from the first plane of each to its second. The binding energy is against the layers alone on the same lattice, per area of one interface, and a spacing is between the facing planes of atoms. The potential's step is the electrostatic potential in the vacuum above less that below, and so is positive where the dipole points up. An electron's vacuum level is that much higher below than above. The polarisation is the dipole per area, which is ε₀ times the step. The moved electrons are those that cross the middle of a gap as the layers are put together.", "known_errors": ["Against measurements, r²SCAN+rVV10's mean absolute error, as a share of their mean, is 16% for the steps of BN's and four dichalcogenides' parallel stacks of 2 to 6 layers (chiefly Wang et al., arXiv:2108.07659, and Cao et al., arXiv:2407.20303; 14 values, mostly too low; 18% in changes between like cases, with 13 of 16 the right way; mark met); 2.8% for a BN bilayer's steps up to 1.7 GPa (arXiv:2609.30491; 5 values, mostly too high; 13% in changes between like cases, with 10 of 10 the right way; mark met); 6% for the splittings at K between the layers of WSe₂ (2 values; 36% in changes between like cases, with 1 of 1 the right way; mark met); 7% for bilayers' shear modes (10 values, mostly too low; 29% in changes between like cases, with 4 of 4 the right way; mark met); 6% for their breathing modes (7 values, mostly too low; 48% in changes between like cases, with 5 of 5 the right way; mark met); 51% for a shear wall's width in WS₂ (Weston et al., arXiv:1911.12664, who don't define it; 1 value, too high; mark missed); 0.3% for hexagonal layers' lattice constants, against their bulk crystals' (11 values, mostly too high; 2.2% in changes between like cases, with 53 of 53 the right way; mark met); 1.6% for the distances between layers' middles, against their bulk crystals' (13 values, mostly too high; 3.4% in changes between like cases, with 67 of 67 the right way; mark met). The marks are our own, and were set beforehand.", "Barriers and binding energies weren't checked against measurements. In an early sample of these bilayers, the bridge's energy differs from the RPA's by 6% (40 cases, and 30% at worst) in r²SCAN+rVV10, and by 77% (40 cases, mostly above, and 124% at worst) in HSE06-D3(BJ). Neither the RPA nor HSE06-D3(BJ) has its own spacings, on which that energy depends steeply.", "The LDA has no long-range dispersion. Its binding energies in an early sample of bilayers differ from r²SCAN+rVV10's by 34% (144 cases, mostly below, and 50% at worst).", "In an early sample, Quantum ESPRESSO differs from VASP by 7% (47 cases, mostly below, and at worst −9.9 against +1.9 mV) in the step, and 11% (56 cases, mostly below, and 18% at worst) in the bridge's energy. Each such percentage is the sum of the differences' sizes over the sum of the values'. A later case can differ by more than the sample's worst.", "A Janus layer's own step differs between the codes through Quantum ESPRESSO's potentials, which were made for PBE. In one MoSSe layer its step is 11% under VASP's with PseudoDojo's and 5% over with SG15's, while harder potentials move VASP's by under 2%.", "Band edges and gaps weren't checked against measurements. These methods' gaps, HSE06's included, are usually under a free layer's quasiparticle gap."], "doubts": ["Some of these results are doubtful; see the notes after them."], "layers_from_the_bottom": [{"layer": "PtSe₂", "structure": "octahedral (T)", "r²SCAN+rVV10": {"own_lattice_constant_A": 3.687, "strain_percent": 0.63, "size_of_its_own_step_V": 0.0}}, {"layer": "SnSSe (Se–Sn–S from the bottom)", "structure": "octahedral (T)", "r²SCAN+rVV10": {"own_lattice_constant_A": 3.736, "strain_percent": -0.69, "size_of_its_own_step_V": 0.303}}], "symmetry": "The two hollow stackings aren't related by symmetry, so they can differ in energy, and their dipoles needn't be opposite.", "lattice_constant_A": {"r²SCAN+rVV10": 3.711, "rev-vdW-DF2": 3.734, "optB86b-vdW": 3.729, "LDA": 3.687}, "binding_energy_in_the_lower_hollow_meV_per_A2": {"r²SCAN+rVV10": 17.54, "LDA": 13.03}, "stackings": {"first hollow": {"sites": "AbC AcB", "spacing_A": {"r²SCAN+rVV10": 3.123, "rev-vdW-DF2": 2.926, "optB86b-vdW": 2.945, "LDA": 2.728}, "potential's_step_mV": {"r²SCAN+rVV10": -108.7, "rev-vdW-DF2": -108.5, "optB86b-vdW": -117.1, "LDA": -7.6, "HSE06-D3(BJ)": -148.4}, "upward_force_left_on_the_upper_layer_eV_per_A_per_cell": {"HSE06-D3(BJ)": -0.129}, "electrons_moved_up_1e12_per_cm2": {"r²SCAN+rVV10": [-5.06]}, "shear_mode_of_rigid_layers_per_cm": {"r²SCAN+rVV10": 14.3, "optB86b-vdW": 16.0, "LDA": 19.8}, "breathing_mode_of_rigid_layers_per_cm": {"r²SCAN+rVV10": 25.0, "rev-vdW-DF2": 25.6, "optB86b-vdW": 25.3, "LDA": 26.7}, "gap_eV": {"r²SCAN+rVV10": 0.669, "LDA": 0.052, "HSE06": 1.087}, "valence_and_conduction_edges_against_the_vacuum_above_eV": {"r²SCAN+rVV10": [-6.05, -5.381], "LDA": [-5.684, -5.632], "HSE06": [-6.281, -5.194]}, "their_places": {"r²SCAN+rVV10": ["0.38 of the way from Γ to K, with 89% and 11% on the layers from the bottom", "M, with 3% and 97% on the layers from the bottom"], "rev-vdW-DF2 with spin–orbit coupling": ["0.34 of the way from Γ to K, with 85% and 15% on the layers from the bottom", "M, with 4% and 96% on the layers from the bottom"], "HSE06": ["0.33 of the way from Γ to K, with 88% and 12% on the layers from the bottom", "M, with 3% and 97% on the layers from the bottom"]}}, "second hollow": {"sites": "AbC BaC", "energy_over_the_first_hollow_meV_per_cell": {"r²SCAN+rVV10": -6.47, "LDA": -1.29, "HSE06-D3(BJ)": -1.19}, "spacing_A": {"r²SCAN+rVV10": 3.146, "rev-vdW-DF2": 3.006, "optB86b-vdW": 3.011, "LDA": 2.864}, "potential's_step_mV": {"r²SCAN+rVV10": -268.7, "rev-vdW-DF2": -325.4, "optB86b-vdW": -327.0, "LDA": -299.2, "HSE06-D3(BJ)": -291.1}, "upward_force_left_on_the_upper_layer_eV_per_A_per_cell": {"HSE06-D3(BJ)": -0.128}, "electrons_moved_up_1e12_per_cm2": {"r²SCAN+rVV10": [-0.35]}, "shear_mode_of_rigid_layers_per_cm": {"r²SCAN+rVV10": 14.4, "optB86b-vdW": 14.7, "LDA": 15.8}, "breathing_mode_of_rigid_layers_per_cm": {"r²SCAN+rVV10": 27.2, "rev-vdW-DF2": 28.0, "optB86b-vdW": 28.0, "LDA": 30.3}, "gap_eV": {"r²SCAN+rVV10": 0.867, "rev-vdW-DF2": 0.49, "optB86b-vdW": 0.512, "LDA": 0.439, "HSE06": 1.263}, "valence_and_conduction_edges_against_the_vacuum_above_eV": {"r²SCAN+rVV10": [-6.201, -5.334], "rev-vdW-DF2": [-6.098, -5.608], "optB86b-vdW": [-6.061, -5.548], "LDA": [-5.99, -5.551], "HSE06": [-6.415, -5.152]}, "their_places": {"r²SCAN+rVV10": ["0.34 of the way from Γ to K, with 87% and 13% on the layers from the bottom", "M, with 5% and 95% on the layers from the bottom"], "rev-vdW-DF2 with spin–orbit coupling": ["0.31 of the way from Γ to K, with 84% and 16% on the layers from the bottom", "M, with 8% and 92% on the layers from the bottom"], "HSE06": ["0.33 of the way from Γ to K, with 87% and 13% on the layers from the bottom", "M, with 5% and 95% on the layers from the bottom"]}}, "bridge": {"sites": "midway between the hollows", "energy_over_the_first_hollow_meV_per_cell": {"r²SCAN+rVV10": 11.91, "LDA": 18.92, "HSE06-D3(BJ)": 26.68}, "spacing_A": {"r²SCAN+rVV10": 3.25, "LDA": 2.946}, "potential's_step_mV": {"r²SCAN+rVV10": -205.6, "LDA": -196.3, "HSE06-D3(BJ)": -235.4}, "upward_force_left_on_the_upper_layer_eV_per_A_per_cell": {"HSE06-D3(BJ)": -0.122}}, "eclipsed": {"sites": "AbC CbA", "energy_over_the_first_hollow_meV_per_cell": {"r²SCAN+rVV10": 70.73, "LDA": 77.15, "HSE06-D3(BJ)": 132.5}, "spacing_A": {"r²SCAN+rVV10": 3.783, "rev-vdW-DF2": 3.638, "optB86b-vdW": 3.639, "LDA": 3.557}, "potential's_step_mV": {"r²SCAN+rVV10": -253.9, "rev-vdW-DF2": -295.0, "optB86b-vdW": -297.3, "LDA": -254.3, "HSE06-D3(BJ)": -282.2}, "upward_force_left_on_the_upper_layer_eV_per_A_per_cell": {"HSE06-D3(BJ)": -0.101}}}, "sliding_between_the_hollows": {"change_in_the_step_from_the_first_to_the_second_mV": {"r²SCAN+rVV10": -160.1, "rev-vdW-DF2": -216.9, "optB86b-vdW": -209.9, "LDA": -291.5, "HSE06-D3(BJ)": -142.6}, "half_the_change_in_polarisation_pC_per_m": {"r²SCAN+rVV10": 0.709, "rev-vdW-DF2": 0.96, "optB86b-vdW": 0.929, "LDA": 1.291, "HSE06-D3(BJ)": 0.631}, "methods_agree_on_that_change's_sign": "yes", "methods_agree_on_the_lower_hollow": "yes", "barrier_from_the_lower_hollow_meV_per_cell": {"r²SCAN+rVV10": 18.77, "LDA": 20.83}, "barrier_from_the_lower_hollow_meV_per_A2": {"r²SCAN+rVV10": 1.574, "LDA": 1.77}, "barrier_from_the_higher_hollow_meV_per_cell": {"r²SCAN+rVV10": 12.3, "LDA": 19.5}, "largest_shear_stress_out_of_the_lower_hollow_MPa": {"r²SCAN+rVV10": 330.0, "LDA": 357.0}}, "r²SCAN+rVV10_along_the_long_diagonal": {"shift_from_the_eclipsed_stacking_A": [0.0, 1.071, 2.142, 2.678, 3.213, 3.749, 4.285, 5.356], "energy_meV_per_cell": [70.73, 44.56, 0.0, 8.15, 11.91, 2.79, -6.47, 42.08], "spacing_A": [3.783, 3.522, 3.123, 3.202, 3.25, 3.202, 3.146, 3.508], "potential's_step_mV": [-253.9, -216.9, -108.7, -147.7, -205.6, -250.6, -268.7, -245.6]}, "r²SCAN+rVV10_structure_in_the_second_hollow": {"cell_A": [[3.2134, -1.8553, 0.0], [3.2134, 1.8553, 0.0], [0.0, 0.0, 23.0]], "fractional_positions": {"Se": "0.0000 0.0000 0.3078; 0.6667 0.6667 0.4221; 0.3333 0.3333 0.5589", "Pt": "0.3333 0.3333 0.3650", "Sn": "0.0000 0.0000 0.6289", "S": "0.6667 0.6667 0.6922"}}, "notes_on_the_results": {"doubts": ["In rev-vdW-DF2 with spin–orbit coupling and LDA the gap in the first hollow is under 0.15 eV, or closed (bands that overlap can show as a negative gap, or as a small positive one). So small a gap is rough, since the k-mesh and the smearing can move it by a few hundredths of an eV or more."]}, "run_times": ["r²SCAN+rVV10 relaxation in VASP, 15 runs (3 to 6 atoms): 47 to 360 s each on 8 vCPUs (AMD EPYC, Intel Xeon).", "r²SCAN+rVV10 relaxation in VASP, 6 runs (6 atoms): 240 to 547 s each on 16 vCPUs (AMD EPYC, Intel Xeon).", "r²SCAN+rVV10 single point and bands in VASP, 2 runs (6 atoms): 184 to 393 s each on 16 vCPUs (AMD EPYC).", "r²SCAN+rVV10 single points in VASP, 2 runs (6 atoms): 447 to 531 s each on 8 vCPUs (AMD EPYC).", "rev-vdW-DF2 relaxation in VASP, 18 runs (3 to 6 atoms): 32 to 427 s each on 8 vCPUs (AMD EPYC, Intel Xeon).", "rev-vdW-DF2 single point and bands in VASP, 2 runs (6 atoms): 110 to 141 s each on 8 vCPUs (AMD EPYC).", "rev-vdW-DF2 single point and bands with spin–orbit coupling in VASP, 2 runs (6 atoms): 362 to 514 s each on 16 vCPUs (AMD EPYC).", "rev-vdW-DF2 single points in VASP, 2 runs (6 atoms): 190 to 210 s each on 8 vCPUs (AMD EPYC).", "optB86b-vdW relaxation in VASP, 18 runs (3 to 6 atoms): 29 to 428 s each on 8 vCPUs (AMD EPYC, Intel Xeon).", "optB86b-vdW single point and bands in VASP, 2 runs (6 atoms): 122 to 211 s each on 8 vCPUs (AMD EPYC).", "optB86b-vdW single points in VASP, 2 runs (6 atoms): 205 to 268 s each on 8 vCPUs (AMD EPYC).", "LDA relaxation in VASP, 18 runs (3 to 6 atoms): 18 to 397 s each on 8 vCPUs (AMD EPYC, Intel Xeon).", "LDA single point and bands in VASP, 2 runs (6 atoms): 81 to 93 s each on 8 vCPUs (AMD EPYC).", "LDA single point and bands in VASP, 2 runs (6 atoms): 42 to 45 s each on 32 vCPUs (AMD EPYC).", "LDA single points in VASP, 2 runs (6 atoms): 169 to 238 s each on 8 vCPUs (AMD EPYC).", "HSE06-D3(BJ) single point in VASP, 4 runs (6 atoms): 990 to 4,630 s each on 32 vCPUs (AMD EPYC, Intel Xeon).", "r²SCAN+rVV10 single points with spin in VASP, 2 runs (6 atoms): 192 to 223 s each on 8 vCPUs (AMD EPYC).", "r²SCAN+rVV10 single points of the layers, together and alone, in VASP, 2 runs (6 atoms): 188 to 212 s each on 8 vCPUs (AMD EPYC)."]}